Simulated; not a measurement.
{"material": "amorphous Hf₅₀Si₄₀Nb₁₀ oxide", "nominal_atomic_percent": {"Hf": 16.39, "Nb": 3.28, "O": 67.21, "Si": 13.11}, "how_its_cells_were_made": "The learned potential PET-MAD-S 1.6 cooled 6 melts of about 101 atoms (starting temperature 4000 to 4500 K) at 89 to 99 K/ps, with its pressure corrected to DFT's, to 45% of their starting temperature, and then to 300 K in a few ps. VASP, in r²SCAN+rVV10 without spin, then relaxed each glass's atoms and volume at 0 K. Springs kept the hot anions from pairing. So fast a quench leaves more disorder than a real glass has, and the composition may really crystallise or unmix.", "cells": 6, "density": {"method": "The volume that VASP's r²SCAN+rVV10 gave after the learned potential's quench.", "known_error": "It was 4% from the measured density (root mean square) in 45 oxide glasses and dense films.", "g_per_cm3": 5.85}, "thermal_conductivity": {"method": "Calculated by the harmonic theory of Allen and Feldman, in r²SCAN+rVV10 without spin, by our plane-wave PAW DFT code. That relaxed each cell's atoms again at its volume, to 0.003 eV/Å, and found its force constants by perturbation theory, at 500 eV and Γ. They were interpolated to 4×4×4 wavevectors, with the long-ranged forces of the Born charges. A mode's diffusivity sums its couplings to the others by the heat flux, and we gave that sum's delta function a Gaussian's standard deviation of 1.2 to 1.3 meV, which is four spacings of the lower half of the modes. The modes have Bose–Einstein statistics, and the structure is frozen at every temperature. Anharmonicity, the long free paths of sound waves, any electrons' heat and a film's interfaces are left out.", "known_error": "It usually reads low, and it failed its check on films. For about 55 bulk oxide glasses at room temperature, it gave a median 0.8 of the measured value, and 0.65 to 1.1 for eight in ten. About a quarter of those were measured as diffusivities, which we multiplied by our own heat capacities. For 19 oxide and nitride films the median was 0.8 too, but that range was 0.5 to 1.6, and it predicted the changes between one laboratory's films no better than assuming none. In–Zn and In–Ga–Zn oxides read 0.45 to 0.75, and no oxide of Hf or Zr could be checked. Other temperatures are nearly unchecked, and the cold values can be much lower still, as Si₃N₄'s was at 100 K.", "numerical_tests": "In tests on three to fourteen oxide cells each, other k-points, a higher cutoff or HSE06 moved the value at 300 K by under 2%. Twice the atoms moved Al₂O₃'s by 2%, and SiO₂'s by −1 ± 8%. VASP's force constants, with our own sum, agreed within 3% in two cells.", "cautions": ["Some of these results are doubtful; see the notes after them."], "at_300_k_w_per_m_k": 0.665, "its_standard_error_over_the_cells": 0.01, "by_cell_at_300_k_w_per_m_k": {"1": 0.617, "2": 0.65, "3": 0.674, "4": 0.659, "5": 0.709, "6": 0.68}, "thermal_diffusivity_at_300_k_mm2_per_s": 0.309, "by_temperature_w_per_m_k": {"100 K": 0.346, "150 K": 0.465, "200 K": 0.552, "250 K": 0.616, "300 K": 0.665, "400 K": 0.73, "500 K": 0.77, "600 K": 0.796}, "notes_on_the_results": {"cautions": ["In cells 1 and 4, some interpolated modes away from Γ are imaginary, and are left out.", "In cell 4, halving or doubling the Gaussian changes the value at 100 K by 17%.", "Cell 4: It had an imaginary mode of 4.2 cm⁻¹ at Γ, and was pushed along that and relaxed again."]}}, "minimum_thermal_conductivity": {"method": "Cahill and Pohl's formula, for comparison, with the speeds of sound from Voigt's averages of VASP's r²SCAN+rVV10 elastic constants. For those a learned potential proposed how the ions follow a strain.", "known_error": "For about 75 oxides and nitrides, the value at 300 K was a median 1.0 times the measured one, and 0.7 to 1.6 for eight in ten. Such cells' Young's moduli average about a fifth under the measured ones, so the speeds are probably a tenth low.", "longitudinal_and_transverse_speeds_km_per_s": [4.82, 2.62], "at_300_k_w_per_m_k": 0.9, "at_high_temperature_w_per_m_k": 1.0}, "thermodynamics": {"method": "Our harmonic sums over the same r²SCAN+rVV10 modes of our DFT code, at constant volume.", "known_error": "They weren't checked against measurements. They leave out anharmonicity, expansion, the glass transition and the configurational entropy.", "heat_capacity_j_per_g_k": {"100 K": 0.148, "150 K": 0.223, "200 K": 0.283, "250 K": 0.33, "300 K": 0.368, "400 K": 0.42, "500 K": 0.453, "600 K": 0.474}, "vibrational_entropy_at_300_k_j_per_k_and_mole_of_atoms": 17.8, "zero_point_energy_mev_per_atom": 82.5}, "vibrations": {"method": "Our sums over the same harmonic r²SCAN+rVV10 modes and Allen–Feldman diffusivities of our DFT code, with the cells pooled. A participation ratio is 1 where all atoms share a mode's energy equally.", "known_error": "They weren't checked against measurements. In four cells of various glasses, VASP's wavenumbers agreed within about 5 cm⁻¹ (root mean square). So small a cell describes the lowest band poorly, and overstates a localised mode's participation ratio.", "columns": ["per cent of the modes", "their mean diffusivity in mm²/s", "per cent of the conductivity at 300 K", "their mean participation ratio at Γ", "per cent of the infrared intensity at Γ, by the Born charges of every cell"], "by_wavenumber_per_cm": {"0 to 100": [8.6, 0.581, 23.4, 0.22, 0.5], "100 to 200": [16.1, 0.365, 26.5, 0.33, 3.1], "200 to 300": [14.3, 0.271, 16.2, 0.38, 7.7], "300 to 400": [12.9, 0.255, 12.3, 0.36, 11.6], "400 to 500": [11.6, 0.232, 8.8, 0.3, 13.1], "500 to 600": [9.7, 0.211, 5.6, 0.25, 10.5], "600 to 700": [6.4, 0.202, 2.9, 0.2, 8.5], "700 to 800": [4.7, 0.163, 1.4, 0.14, 8.5], "800 to 900": [4.2, 0.158, 0.9, 0.12, 10.1], "900 to 1000": [5.7, 0.192, 1.1, 0.14, 13.6], "1000 to 1100": [4.0, 0.21, 0.7, 0.11, 8.7], "1100 to 1200": [1.7, 0.149, 0.2, 0.04, 3.9], "1200 to 1300": [0.1, 0.047, 0.0, 0.02, 0.2]}}, "dielectric_response": {"method": "Perturbation theory in r²SCAN+rVV10 by our DFT code, on a shifted 2×2×2 mesh, with the ions' part from the harmonic modes at Γ. One soft mode can dominate that part in a cell, so these are medians over every cell.", "known_error": "These weren't themselves checked against measurements. In 356 oxide cells both constants were a median 2% above those of a method in VASP, whose static constant erred by about 25% against measured oxides. That one was 1.6 to 1.8 times too high for five of nine films with much La or Zr, and only 0.4 to 0.6 of the four highest measured constants, those of Nb₂O₅, SrTa₂O₆, LaLuO₃ and a bismuth borate.", "electronic_dielectric_constant": 3.43, "static_dielectric_constant": 12.4, "mean_born_charges_e": {"Hf": 4.79, "Nb": 5.5, "O": -2.14, "Si": 3.58}}, "run_times": ["r²SCAN+rVV10 relaxation, perturbation theory with a field and Allen–Feldman sums in our DFT code, 6 runs (100 to 104 atoms): 609 to 1,570 s each on 16 vCPUs (AMD EPYC)."]}